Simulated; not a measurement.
{"formula": "LiY2MoO6", "space_group": "P2_1/c", "property": "relaxed structure and formation energy", "method": {"name": "r²SCAN+U (U = 2.7 eV on Mo)", "program": "dft", "known_error": "On oxides and halides with a U in our tests, it missed measured formation enthalpies by 0.03 eV per atom and volumes by 1% on average. Its competing phases and elements may have used any of our builds. Put on one zero, their energies agreed within 0.13 meV per atom in nine of ten, but about one magnetic run in fifty ended in another state."}, "notes": ["A learned potential took the relaxation's first steps, and DFT finished it. No distortion of lower symmetry was looked for, except any that an order of spins or orbitals brings, so the crystal may be unstable against one.", "The hull is built from a list of measured and predicted phases of these elements, in the same method. Most of those were relaxed by a learned potential and then loosely by DFT, which in a few left the potential's cell as it was.", "The energies of the metals with a U, and of O₂, F₂ and Cl₂, each have a shift that is fitted to measured formation enthalpies.", "A label such as O1 counts that element's sites, in the structure's order.", "The formation energy is relative to bcc Li, hcp Y (ferromagnetic in r²SCAN, unlike the real metal; the moments lower that metal by about 40 meV per Y atom), Mo's fitted energy and O₂'s fitted energy.", "Our list of phases has no other structure of this formula, so none was compared.", "Its gap is called direct or indirect in the zone of the magnetic cell, which is twice as large as the crystal's primitive cell and folds its bands.", "The gap in r²SCAN+U may be too narrow, but a U on Mo or W can also open a gap in a crystal that is really a metal.", "r²SCAN+U can choose the wrong magnetic order, or give one to a crystal that really has none.", "A U can give moments to a compound with one d electron that really has none, as it does the metal SrVO₃, and VO₂, whose ions really pair."], "caution": "Some of these results are doubtful; see the notes after them.", "values": {"formation_energy_eV_per_atom": -3.051, "energy_above_hull_meV_per_atom": 35, "band_gap_eV": 1.39, "gap_is_direct": false, "least_direct_gap_eV": 1.47, "density_g_per_cm3": 5.42, "volume_Å3_per_atom": 11.53, "magnetic_order": "antiferromagnetic", "kind_of_order_is_decided_in_this_method": false, "net_moment_μB_per_formula_unit": 0.0, "dimensions_of_bonding": 3, "is_polar": false, "nearest_neighbours_Å": {"Mo–O": 1.92, "Li–O": 2.09, "Y–O": 2.22}, "neighbours": {"Li": "6 O (2 at 2.09, 2 at 2.13 and 2 at 2.18 Å) [LiO₆ octahedron, angles 85 to 95°]", "Y": "8 O at 2.22 to 2.86 Å [1 more O at 3.28 Å]", "Mo": "6 O (2 at 1.92 and 4 at 2.00 Å) [MoO₆ octahedron]", "O1": "1 Mo at 2.00 Å, 1 Li at 2.09 Å and 3 Y (1 at 2.26, 1 at 2.51 and 1 at 2.61 Å)", "O2": "1 Mo at 1.92 Å, 1 Li at 2.18 Å and 3 Y (1 at 2.31, 1 at 2.47 and 1 at 2.86 Å)", "O3": "1 Mo at 2.00 Å, 1 Li at 2.13 Å and 2 Y at 2.22 and 2.26 Å"}, "shortest_distances_of_other_pairs_Å": {"Li–Y": 3.03, "Y–Mo": 3.12, "Y–Y": 3.72, "Li–Mo": 3.86}, "lowest_mixture_of_other_formulas": [{"formula": "Y6MoO12", "space_group": "R-3", "share_of_atoms": 0.475, "formation_energy_eV_per_atom": -3.595, "structure_is_by_analogy": true}, {"formula": "Y2Mo2O7", "space_group": "I4_1/a", "share_of_atoms": 0.275, "formation_energy_eV_per_atom": -2.962, "structure_is_from": "the Materials Project"}, {"formula": "Li4MoO5", "space_group": "C2/c", "share_of_atoms": 0.25, "formation_energy_eV_per_atom": -2.256, "structure_is_from": "OQMD"}], "energy_above_that_mixture_meV_per_atom": 35}, "structure": {"cell": {"a": 5.317, "b": 5.624, "c": 9.186, "beta": 122.91}, "sites": [["Li", "2a", 0, 0, 0], ["Y", "4e", 0.2202, 0.0744, 0.7417], ["Mo", "2d", 0.5, 0, 0.5], ["O", "4e", 0.1366, 0.1854, 0.442], ["O", "4e", 0.264, 0.7145, 0.4325], ["O", "4e", 0.3806, 0.0493, 0.2553]], "relaxed_in": "r²SCAN+U (U = 2.7 eV on Mo)", "before_relaxation": {"source": "a guess, made by putting other elements into another crystal's structure, and relaxing or resizing it with learned potentials", "space_group": "P2_1/c", "cell": {"a": 5.288, "b": 5.621, "c": 9.198, "beta": 123.21}, "sites": [["Li", "2a", 0, 0, 0], ["Y", "4e", 0.2216, 0.0724, 0.7455], ["Mo", "2d", 0.5, 0, 0.5], ["O", "4e", 0.1445, 0.1853, 0.4442], ["O", "4e", 0.2567, 0.7099, 0.433], ["O", "4e", 0.3811, 0.0461, 0.2597]]}}, "notes_on_the_results": {"notes": ["Through its 6 O, Li shares faces with 2 Y, edges with 4 Y, and corners with 2 Y and 6 Mo. Through its 8 O, Y shares faces with 1 Li and 1 Mo, edges with 2 Li, 4 Y and 2 Mo, and corners with 1 Li, 6 Y and 1 Mo. Through its 6 O, Mo shares faces with 2 Y, edges with 4 Y, and corners with 6 Li and 2 Y.", "The Li₄MoO₅ in the mixture lies 11 meV per atom below a measured form, which is in space group P-1 (COD 1535531).", "The relaxed crystal is itself among the listed phases, one built by analogy with a form of LiLa₂MoO₆.", "The magnetic order is undecided, since the lowest states are too close to rank with confidence.", "The gap depends on the order: in r²SCAN+U and on the same k-points, another state, with a net moment of 1.0 μB per formula unit, has a gap that is 0.25 eV narrower.", "Occupations of the d shells' natural orbitals, out of 1 for each spin, with U = 2.7 eV on Mo: Mo, majority 0.97, 0.41, 0.39, 0.34, 0.31 and minority 0.39, 0.38, 0.30, 0.27, 0.23.", "The electrons with a U may settle in several states, and this is the lowest that a search found in this cell."]}, "run_times": {"relaxation_and_ground_state": ["The learned potential PET-MAD, first guess at the structure, which DFT may not use (20 atoms): 12 s on 4 vCPUs (Intel Xeon).", "r²SCAN+U single point, 8 runs: from 12 s (20 atoms, 40 k-points, light settings) to 58 s (20 atoms, 48 k-points, spin-polarised) on 4 vCPUs (Intel Xeon), summing to 4.1 min.", "r²SCAN+U single point, 10 runs (spin-polarised): from 8 s (20 atoms, 40 k-points, light settings) to 41 s (40 atoms, 96 k-points) on 16 vCPUs (Intel Xeon), summing to 4.3 min.", "r²SCAN+U search for the lowest filling of the orbitals, 2 runs (spin-polarised, light settings): 34 s (40 atoms, 9 k-points) and 4.4 min (20 atoms, 12 k-points) on 4 vCPUs (Intel Xeon).", "r²SCAN+U relaxation (20 atoms, 90 k-points, spin-polarised, 12 steps): 42 s on 16 vCPUs (AMD EPYC).", "r²SCAN+U single point with band energies, 2 runs (40 atoms, 96 k-points, spin-polarised): 69 s (bands at 40 k-points) and 78 s (bands at 73 k-points) on 16 vCPUs (Intel Xeon).", "Together these used 2.6 vCPU-hours."]}}